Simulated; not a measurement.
{"formula": "CeNi(BO3)2", "space_group": "R-3", "property": "magnetic ordering temperature, exchange couplings and magnons", "method": {"name": "r²SCAN+U (U = 1 eV on Ce and 2.4 eV on Ni) fit to collinear orders' energies, with a classical Monte Carlo", "program": "The DFT code and UppASD 6.0.2", "known_error": "On oxides and fluorides with a U it was mostly too low, and came within a quarter of the measured ordering temperature for 7 of 9 in our first test but only 1 of 11 in a second, where it gave 0.1 to 2 times the measured one, and it was far too high for a ferromagnetic iodide."}, "notes": ["The couplings are from the energies of collinear orders, with the relaxed crystal held. 18 runs were made, in cells of up to 40 atoms. The k-meshes have 24 to 49 points.", "The magnons are from linear spin-wave theory without anisotropy.", "The Curie–Weiss temperature is much rougher than an ordering temperature, and can have the wrong sign where couplings compete.", "A coupling's neighbours are the number of such pairs that an atom of its first site has, on average.", "With the same couplings, quantum spins S would have mean-field and Curie–Weiss temperatures (S + 1)/S times as large as these classical ones.", "With a U the couplings and magnons may still be too strong. Classical spins order too low, which can hide that in the temperature.", "The remaining notes are on the crystal's structure and ground state.", "In our tests on oxides of divalent Mn or Ni, the gap in r²SCAN with a U was mostly too narrow, by up to 1.8 eV.", "r²SCAN+U can choose the wrong magnetic order, or give one to a crystal that really has none."], "values": {"neel_temperature_K": 3.2, "mean_field_temperature_K": 4.5, "curie_weiss_temperature_K": -0.3, "model_keeps_the_order": true, "magnon_bandwidth_meV": 2.1, "fastest_magnon_speed_km_per_s": 0.62, "slowest_magnon_speed_km_per_s": 0.38, "mean_spins_with_what_they_induce_μB": {"Ni": 2.0}, "chief_couplings": [{"pair": "Ni–Ni", "distance_Å": 4.83, "neighbours": 6, "spins": "67% opposed", "J_meV": -0.12}, {"pair": "Ni–Ni", "distance_Å": 5.95, "neighbours": 6, "spins": "67% opposed", "J_meV": -0.04}, {"pair": "Ni–Ni", "distance_Å": 7.67, "neighbours": 6, "spins": "parallel", "J_meV": 0.14}, {"pair": "Ni–Ni", "distance_Å": 8.36, "neighbours": 6, "spins": "67% opposed", "J_meV": 0.01}, {"pair": "Ni–Ni", "distance_Å": 9.06, "neighbours": 12, "spins": "67% opposed", "J_meV": 0.0}]}, "structure": {"cell": {"a": 4.828, "c": 15.783}, "sites": [["Ce", "3a", 0, 0, 0], ["Ni", "3b", 0, 0, 0.5], ["B", "6c", 0, 0, 0.2421], ["O", "18f", 0.0213, 0.2949, 0.2451]], "relaxed_in": "r²SCAN+U (U = 1 eV on Ce and 2.4 eV on Ni)", "starting_structure": "a calculated one from the Alexandria database"}, "ground_state": {"method": "r²SCAN+U", "program": "dft", "energy_above_hull_meV_per_atom": 28, "magnetic_order": "antiferromagnetic"}, "notes_on_the_results": {"notes": ["They are fitted to E = −Σ J e·e over pairs of unit vectors, so a positive J favours parallel spins. There are 6 couplings, out to 9.1 Å, which take in those of longer bonds. The fit misses the energies by 0.00 meV per spin, where those energies span 1.2 meV per spin.", "All of one atom's couplings add up to: Ni +1.16 meV. In such a sum each counts as positive where it favours this order. In the model, parallel spins lie 0.62 meV per spin above this order, with the structure held.", "In the model this order is stable against every small turn, so no spiral, canting or other order lies lower."]}, "run_times": {"this_property": ["r²SCAN+U single point, 16 runs (spin-polarised): from 7 s (20 atoms, 40 k-points) to 1.7 min (40 atoms, 24 k-points) on 16 vCPUs, summing to 13 min.", "r²SCAN+U single point, 2 runs (20 atoms, 49 k-points, spin-polarised): 30 to 32 s each on 4 vCPUs (Intel Xeon).", "UppASD, classical Heisenberg Monte Carlo temperature scan with the model's ground state and spin waves (2 spins and 36 couplings per cell, supercells of some thousands of spins): 16 s on 16 vCPUs (Intel Xeon).", "Together these used 3.5 vCPU-hours."]}}